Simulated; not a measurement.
{"formula": "BaGeO3", "space_group": "P2_12_12_1", "property": "second-order optical susceptibility", "method": {"name": "r²SCAN perturbation theory to third order, for the electrons at low frequency with the ions held", "program": "The DFT code, with our own scripts for the figures over directions", "known_error": "In our tests on 17 crystals with gaps over 1.5 eV in r²SCAN, a main entry was typically 15% from the one measured with infrared light and at worst 3 times it, in NaNO₂, and small entries were far rougher."}, "notes": ["The response has local fields but no excitons, and keeps r²SCAN's own gap, which is about 4.4 eV on its k-mesh, though a mesh can miss the band edges.", "d is half of χ⁽²⁾, in Voigt's notation with x, y and z along a, b and c. Symmetry, and Kleinman's at low frequency, gives the entries that aren't listed, and all change sign in the inverted crystal.", "A powder's d is Kurtz and Perry's root mean square over orientations, which ignores phase matching. The largest d is a size, without its sign.", "The remaining notes are on the crystal's structure and ground state.", "A real form can lie above another if it is made at high pressure or temperature. DFT can also misrank two forms, as r²SCAN puts rutile above anatase, and hcp Co above bcc.", "The gap in r²SCAN is typically 20 to 30% too narrow, by our tests."], "values": {"powder_d_pm_per_V": 0.3, "largest_d_with_pump_and_harmonic_polarised_alike_pm_per_V": 0.41, "light_polarised_for_that_d": "at θ = 55° from z and φ = 45° from x", "d_pm_per_V": {"d14": -0.35}, "refractive_indices_for_light_polarised": {"along a": 1.756, "along b": 1.755, "along c": 1.748}, "miller_ratio_pm_per_V": 0.033}, "measured": ["Measured on BaGeO3 (hexagonal): refractive index 1.678 (at 589 nm, least principal value).", "Measured on BaGeO3 (hexagonal): refractive index 1.726 (at 589 nm, greatest principal value)."], "structure": {"cell": {"a": 4.625, "b": 5.733, "c": 12.88}, "sites": [["Ba", "4a", 0.2239, 0.1832, 0.3606], ["Ge", "4a", 0.1745, 0.8072, 0.5761], ["O", "4a", 0.2096, 0.2864, 0.9491], ["O", "4a", 0.2371, 0.1025, 0.5884], ["O", "4a", 0.2446, 0.6154, 0.6757]], "relaxed_in": "r²SCAN", "starting_structure": "a calculated one from the Materials Project"}, "ground_state": {"method": "r²SCAN", "program": "dft", "energy_above_hull_meV_per_atom": 15, "magnetic_order": "none"}, "notes_on_the_results": {"notes": ["Miller's ratio is the powder's d over the cube of the mean linear susceptibility. The run bounds its own numerical error at 0.01 pm/V in an entry of d.", "The remaining notes are on the crystal's structure and ground state.", "The crystal lies 15 meV per atom above another structure of this formula, one from OQMD in space group C2/c."]}, "run_times": {"this_property": ["r²SCAN DFPT Raman tensors and χ⁽²⁾ with their ground state (20 atoms, 24 k-points, 72-point k-mesh for the field's response in a reduced basis): 21 min on 16 vCPUs (AMD EPYC)."]}}